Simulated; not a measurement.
{"formula": "Rb3TiOF5", "space_group": "I4mm", "property": "orbital make-up of the electronic states", "method": {"name": "r²SCAN, with Löwdin's projections of the states", "program": "our DFT code", "known_error": "In our tests on 61 crystals, our DFT code and VASP agreed within 0.05 eV on a centre and 1 point on a share nine times in ten, but another choice of orbitals often changes a share by 10 to 60% of itself, and typically moves a centre by 0.1 eV, or by 0.3 for an early metal's d and 0.7 for a metal's p."}, "notes": ["Our DFT code projects the states on free atoms' orbitals, made orthogonal by Löwdin's method, and our own script averages over energy, so counts and shares are approximate.", "A shell's centre is the mean energy of the middle 80% of its filled states, over all its element's atoms, and its marks are the means around their 10% and 90% points. Its count includes its share of the bonds, so a formally empty shell has one too.", "What a shell has below the lowest energy that is counted, as in the 2s bands of N, O and F, is left out, so its count can be short.", "Energies are from the valence-band top, and states are counted down to −12 eV, or −17 for Rb 4p. A shell may have gaps between its marks, so its centre is a mean and needn't be a level. Weight in a distant band can pull a mark far out, and the centre too.", "The shares of the highest filled and the lowest empty state are means over any states that are degenerate with them. Those within 0.3 eV can differ, since a flatter band nearby can outweigh that state.", "The rest of the states lies in shells that aren't named, such as most elements' outer s, or in no orbital, as between the atoms. Most metals' empty p shells aren't projected on, so their neighbours' counts and shares take in part of that weight.", "These states are calculated without spin–orbit coupling, which would split Rb 4p.", "The remaining notes are on the crystal's structure and ground state.", "In a wide-gap oxide of Ti, V, Nb, Ta, Mo or W, the gap in r²SCAN is typically 0 to 15% below the measured edge of absorption, by our tests."], "structure": {"cell": {"a": 6.41, "c": 9.167}, "sites": [["Rb", "2a", 0, 0, 0], ["Rb", "4b", 0, 0.5, 0.2382], ["Ti", "2a", 0, 0, 0.4863], ["O", "2a", 0, 0, 0.3007], ["F", "2a", 0, 0, 0.7152], ["F", "8c", 0.2114, 0.2114, 0.5128]], "relaxed_in": "r²SCAN", "starting_structure": "a calculated one from the Open Quantum Materials Database"}, "values": {"filled_shells": {"Rb 4p": {"electrons_per_atom": 6.0, "centre_eV": -8.29, "lower_mark_eV": -8.6, "upper_mark_eV": -7.6}, "Ti 3d": {"electrons_per_atom": 1.9, "centre_eV": -2.38, "lower_mark_eV": -3.6, "upper_mark_eV": -0.1}, "O 2p": {"electrons_per_atom": 4.9, "centre_eV": -0.22, "lower_mark_eV": -1.7, "upper_mark_eV": 0.0}, "F 2p": {"electrons_per_atom": 5.7, "centre_eV": -2.34, "lower_mark_eV": -3.5, "upper_mark_eV": -0.9}}, "shares_within_0.3_eV_of_the_valence_band_top_percent": {"O 2p": 70, "F 2p": 18, "Ti 3d": 9, "the rest": 3}, "shares_within_0.3_eV_of_the_conduction_band_bottom_percent": {"Ti 3d": 86, "F 2p": 11, "the rest": 3}, "shares_of_the_highest_filled_state_percent": {"O 2p": 74, "F 2p": 15, "Ti 3d": 10, "the rest": 1}, "shares_of_the_lowest_empty_state_percent": {"Ti 3d": 85, "F 2p": 9, "the rest": 6}}, "ground_state": {"method": "r²SCAN", "program": "our DFT code", "energy_above_hull_meV_per_atom": 0, "magnetic_order": "none"}, "notes_on_the_results": {"notes": ["The highest energy at which Rb 4p holds most of the states is −7.52 eV, and the next band begins 3.80 eV above that."]}, "run_times": {"this_property": ["Our DFT code, r²SCAN single point with density of states (10 atoms, 6×6×6 k-mesh, 12×12×12 k-mesh for the density of states): 29 s on 16 vCPUs (Intel Xeon)."]}}